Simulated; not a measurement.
{"formula": "CrWO4", "space_group": "P2_1/c", "property": "Bader charges", "method": {"name": "r²SCAN+U (U = 1 eV on Cr and 3 eV on W), with Bader's analysis of the density", "program": "our DFT code", "known_error": "In our tests on over 100 crystals, our DFT code's and VASP's mean charges of an element differed by 0.01 e in the median, and by about 0.3 e at most, in perchlorates, where our DFT code's match a calculation with all the electrons."}, "notes": ["A Bader charge is not an oxidation state: in a salt it's usually smaller, and in an alloy it also counts how the atoms share the space.", "Our own script averages the atoms' charges, and gives any maximum of the density on a bond between two like atoms of a non-metal or metalloid to those atoms.", "The values leave out spin–orbit coupling.", "The remaining notes are on the crystal's structure and ground state.", "The gap in r²SCAN+U may be too narrow, but a U on Mo or W can also open a gap in a crystal that is really a metal.", "The magnetic orders were compared without spin–orbit coupling, which is strong on W, and can change which is lowest.", "r²SCAN+U can choose the wrong magnetic order, or give one to a crystal that really has none."], "structure": {"cell": {"a": 5.51, "b": 4.559, "c": 5.533, "beta": 112.28}, "sites": [["Cr", "2a", 0, 0, 0], ["W", "2d", 0.5, 0, 0.5], ["O", "4e", 0.1564, 0.1909, 0.3491], ["O", "4e", 0.3494, 0.6994, 0.6507]], "relaxed_in": "r²SCAN+U (U = 1 eV on Cr and 3 eV on W)", "starting_structure": "a calculated one from the Alexandria database"}, "values": {"mean_charges_e": {"Cr": 1.92, "W": 2.91, "O": -1.21}, "mean_basin_volumes_Å3": {"Cr": 7.8, "W": 9.7, "O": 11.7}}, "ground_state": {"method": "r²SCAN+U", "program": "our DFT code", "energy_above_hull_meV_per_atom": 34, "magnetic_order": "ferromagnetic"}, "notes_on_the_results": {"notes": ["The remaining notes are on the crystal's structure and ground state.", "The crystal lies 34 meV per atom above another structure of this formula, one from the Materials Project in space group Cmmm."]}, "run_times": {"this_property": ["Our DFT code, r²SCAN+U single point with Bader charges (12 atoms, 336 k-points, spin-polarised): 36 s on 16 vCPUs (AMD EPYC)."]}}